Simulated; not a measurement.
{"material": "Pt(111) on GaN(10−10) (wurtzite structure)", "family": "metal films on ceramics with which they would react", "design": {"metal": "Pt(111)", "substrate": "GaN(10-10)"}, "interface": "Pt(111) on GaN(10−10) (wurtzite structure)", "metal_structure": "fcc", "model": "A clean film on a clean face, at 0 K. It is strained to a common cell with at least six of its atoms to a layer, and never to a smaller one or a multiple of that, even where the two lattices match, so it usually meets the face at many different sites. The work of adhesion is the work to part them, or twice the metal's surface energy if that is less. The contact angle follows from it by the Young–Dupré equation.", "method": "r²SCAN+rVV10 with PAW at 450 eV, in the DFT code. The learned potential PET-MAD searched for the face's reconstruction and the film's placing, and DFT relaxed the lowest that it found, with the ceramic's lower half held and the film's outer layers rigid. There is no dipole correction. Each material's crystal and surface energy, and an insulator's band edges, were calculated once beforehand, and aren't among this design's timed runs.", "check_against_measurements": {"summary": "This method failed its check. On 45 pairs that would react, changes in the work of adhesion were 1.3 J/m² from those of liquid drops, mostly read at second hand, where 0.45 was allowed and predicting none gives 0.94. Under half of the large changes had the right sign. The drops' works were divided by 0.78, for temperature. A real drop lies on the products of its reaction, while this film lies on the unreacted crystal. The angle was not scored, and the height and any barrier are unchecked.", "properties": {}}, "work_of_adhesion_J_per_m2": 2.39, "work_to_part_J_per_m2": 2.39, "work_to_part_before_sides_relax_J_per_m2": 3.23, "work_to_part_by_PET_MAD_J_per_m2": 1.85, "given_back_as_sides_relax_J_per_m2": {"film": 0.27, "ceramic": 0.57}, "contact_angle_degrees": 82, "metal_surface_energy_J_per_m2": 2.1, "ceramic_surface_energy_mean_of_both_faces_J_per_m2": 2.07, "first_layer_above_highest_ceramic_atom_angstrom": 2.13, "first_layer_to_nearest_ceramic_atom": {"Pt–Ga": {"least_angstrom": 2.41, "mean_angstrom": 2.76, "film_atoms": 15, "film_atoms_near_the_least": 9, "near_means_within_angstrom": 0.35}, "Pt–N": {"least_angstrom": 2.12, "mean_angstrom": 2.74, "film_atoms": 15, "film_atoms_near_the_least": 6, "near_means_within_angstrom": 0.35}}, "in_the_top_angstrom_of_a_cell_of_the_bare_face": "2 N and 2 Ga", "area_angstrom2": 98.6, "film_principal_strains": [0.0057, -0.0208], "angle_as_laid_between_film_shortest_in_plane_bond_and_face_shortest_repeat_degrees": 22.2, "k_mesh": [3, 2, 1], "electron_barrier_with_HSE06_edges_eV": 1.76, "ceramic_HSE06_gap_on_its_mesh_eV": 3.25, "barrier_range_over_the_middle_atoms_eV": 0.48, "barrier_definition": "The bulk's HSE06 conduction edge, lined up on the electrostatic potential at the slab's middle atoms, less the slab's r²SCAN+rVV10 Fermi level. The range is the span of those atoms' line-ups. That span is between single sites of a thin, relaxed slab, and isn't the mean's error. In 173 test designs the innermost atoms alone moved the mean by at most about 0.25 eV.", "bulk_HSE06_and_r2SCAN_edges_seconds_on_16_CPUs": 12, "structure_relaxed_by_PET_MAD": {"cell_angstrom": [[6.352, 5.173, 0.0], [-6.352, 10.345, 0.0], [0.0, 0.0, 26.547]], "elements": ["Ga", "Ga", "Ga", "Ga", "Ga", "Ga", "N", "N", "N", "N", "N", "N", "Ga", "Ga", "Ga", "Ga", "Ga", "Ga", "N", "N", "N", "N", "N", "N", "Ga", "Ga", "Ga", "Ga", "Ga", "Ga", "N", "N", "N", "N", "N", "N", "Ga", "Ga", "Ga", "Ga", "Ga", "Ga", "N", "N", "N", "N", "N", "N", "Ga", "Ga", "Ga", "Ga", "Ga", "Ga", "N", "N", "N", "N", "N", "N", "Ga", "Ga", "Ga", "Ga", "Ga", "Ga", "N", "N", "N", "N", "N", "N", "Pt", "Pt", "Pt", "Pt", "Pt", "Pt", "Pt", "Pt", "Pt", "Pt", "Pt", "Pt", "Pt", "Pt", "Pt", "Pt", "Pt", "Pt", "Pt", "Pt", "Pt", "Pt", "Pt", "Pt", "Pt", "Pt", "Pt", "Pt", "Pt", "Pt", "Pt", "Pt", "Pt", "Pt", "Pt", "Pt", "Pt", "Pt", "Pt", "Pt", "Pt", "Pt", "Pt", "Pt", "Pt", "Pt", "Pt", "Pt", "Pt", "Pt", "Pt", "Pt", "Pt", "Pt", "Pt", "Pt", "Pt", "Pt", "Pt", "Pt"], "positions_angstrom": [[-3.177, 5.331, 5.717], [-3.177, 10.504, 5.717], [-0.001, 0.158, 5.717], [-0.001, 5.331, 5.717], [-0.001, 10.504, 5.717], [3.175, 5.331, 5.717], [-3.178, 7.125, 5.5], [-3.178, 12.298, 5.5], [-0.002, 1.953, 5.5], [-0.002, 7.125, 5.5], [-0.002, 12.298, 5.5], [3.175, 7.125, 5.5], [-1.59, 7.743, 6.298], [-1.59, 12.916, 6.298], [1.586, 2.57, 6.298], [1.586, 7.743, 6.298], [1.586, 12.916, 6.298], [4.763, 7.743, 6.298], [-1.589, 9.685, 6.34], [4.763, 4.512, 6.34], [1.587, 4.512, 6.34], [1.587, 9.685, 6.34], [-4.765, 9.685, 6.34], [-1.589, 4.512, 6.34], [-1.588, 5.181, 8.232], [-1.588, 10.354, 8.232], [-4.764, 10.354, 8.232], [1.588, 5.181, 8.232], [1.588, 10.354, 8.232], [4.764, 5.181, 8.232], [-1.588, 7.13, 8.232], [-1.588, 12.303, 8.232], [1.588, 1.957, 8.232], [1.588, 7.13, 8.232], [1.588, 12.303, 8.232], [4.764, 7.13, 8.232], [-3.173, 7.776, 9.119], [3.177, 2.569, 9.143], [0.001, 2.576, 9.109], [-0.001, 7.762, 9.108], [0.0, 12.925, 9.118], [3.174, 7.741, 9.118], [-3.169, 9.73, 9.178], [3.167, 4.528, 9.166], [-0.006, 4.523, 9.096], [0.006, 9.709, 9.12], [0.0, 14.879, 9.124], [3.175, 9.695, 9.089], [3.148, 10.368, 10.93], [-3.138, 10.346, 11.116], [0.011, 15.536, 10.99], [-0.043, 5.182, 10.937], [0.049, 10.34, 10.997], [3.139, 5.167, 11.07], [-3.158, 7.126, 10.945], [-3.165, 12.294, 11.011], [-0.019, 1.952, 10.944], [-0.015, 7.1, 10.928], [-0.006, 12.276, 10.947], [3.182, 7.091, 10.952], [-1.569, 7.726, 11.913], [-1.571, 12.96, 11.896], [1.57, 2.554, 11.894], [1.578, 7.647, 11.866], [-4.757, 7.688, 11.863], [-1.603, 2.616, 11.846], [-1.481, 9.694, 11.942], [4.776, 4.58, 11.898], [1.469, 4.491, 11.886], [1.643, 9.587, 11.793], [-4.782, 9.628, 11.872], [-1.643, 4.589, 11.806], [-4.76, 22.191, 14.129], [-5.074, 24.987, 13.973], [-1.313, 15.535, 13.921], [-1.642, 18.293, 14.257], [-1.909, 20.894, 13.763], [-2.581, 23.682, 14.245], [-3.03, 26.647, 14.294], [0.855, 17.338, 14.155], [0.68, 20.148, 13.914], [0.02, 22.843, 14.078], [-7.023, 20.38, 13.939], [-7.246, 23.136, 14.233], [3.003, 19.007, 14.313], [-3.772, 16.772, 14.119], [-4.344, 19.627, 13.879], [-5.285, 20.524, 16.357], [-5.657, 23.314, 16.496], [-1.843, 14.027, 16.548], [-2.26, 16.771, 16.464], [-2.755, 19.544, 16.392], [-3.126, 22.212, 16.455], [-3.57, 25.008, 16.493], [0.245, 15.712, 16.375], [-0.163, 18.529, 16.514], [-0.602, 21.212, 16.317], [-1.011, 23.964, 16.499], [-7.768, 21.559, 16.514], [2.355, 17.456, 16.569], [1.934, 20.271, 16.5], [-4.828, 17.817, 16.464], [-5.813, 19.029, 18.78], [-6.237, 21.788, 18.78], [-2.425, 12.477, 18.78], [-2.849, 15.236, 18.78], [-3.272, 17.995, 18.78], [-3.696, 20.753, 18.78], [-4.119, 23.512, 18.78], [-0.308, 14.201, 18.78], [-0.731, 16.96, 18.78], [-1.155, 19.719, 18.78], [-1.578, 22.478, 18.78], [-2.002, 25.236, 18.78], [1.81, 15.926, 18.78], [1.386, 18.684, 18.78], [0.963, 21.443, 18.78], [-4.684, 22.018, 21.047], [-5.108, 24.777, 21.047], [-1.296, 15.466, 21.047], [-1.72, 18.224, 21.047], [-2.143, 20.983, 21.047], [-2.567, 23.742, 21.047], [-2.99, 26.501, 21.047], [0.821, 17.19, 21.047], [0.398, 19.949, 21.047], [-0.026, 22.708, 21.047], [-6.802, 20.294, 21.047], [-7.225, 23.052, 21.047], [2.939, 18.914, 21.047], [-3.837, 16.5, 21.047], [-4.261, 19.259, 21.047]]}, "structure_relaxed_by_DFT": {"cell_angstrom": [[6.352, 5.173, 0.0], [-6.352, 10.345, 0.0], [0.0, 0.0, 26.547]], "elements": ["Ga", "Ga", "Ga", "Ga", "Ga", "Ga", "N", "N", "N", "N", "N", "N", "Ga", "Ga", "Ga", "Ga", "Ga", "Ga", "N", "N", "N", "N", "N", "N", "Ga", "Ga", "Ga", "Ga", "Ga", "Ga", "N", "N", "N", "N", "N", "N", "Ga", "Ga", "Ga", "Ga", "Ga", "Ga", "N", "N", "N", "N", "N", "N", "Ga", "Ga", "Ga", "Ga", "Ga", "Ga", "N", "N", "N", "N", "N", "N", "Ga", "Ga", "Ga", "Ga", "Ga", "Ga", "N", "N", "N", "N", "N", "N", "Pt", "Pt", "Pt", "Pt", "Pt", "Pt", "Pt", "Pt", "Pt", "Pt", "Pt", "Pt", "Pt", "Pt", "Pt", "Pt", "Pt", "Pt", "Pt", "Pt", "Pt", "Pt", "Pt", "Pt", "Pt", "Pt", "Pt", "Pt", "Pt", "Pt", "Pt", "Pt", "Pt", "Pt", "Pt", "Pt", "Pt", "Pt", "Pt", "Pt", "Pt", "Pt", "Pt", "Pt", "Pt", "Pt", "Pt", "Pt", "Pt", "Pt", "Pt", "Pt", "Pt", "Pt", "Pt", "Pt", "Pt", "Pt", "Pt", "Pt"], "positions_angstrom": [[-3.177, 5.331, 5.717], [-3.177, 10.504, 5.717], [-0.001, 0.158, 5.717], [-0.001, 5.331, 5.717], [-0.001, 10.504, 5.717], [3.175, 5.331, 5.717], [-3.178, 7.125, 5.5], [-3.178, 12.298, 5.5], [-0.002, 1.953, 5.5], [-0.002, 7.125, 5.5], [-0.002, 12.298, 5.5], [3.175, 7.125, 5.5], [-1.59, 7.743, 6.298], [-1.59, 12.916, 6.298], [1.586, 2.57, 6.298], [1.586, 7.743, 6.298], [1.586, 12.916, 6.298], [4.763, 7.743, 6.298], [-1.589, 9.685, 6.34], [4.763, 4.512, 6.34], [1.587, 4.512, 6.34], [1.587, 9.685, 6.34], [-4.765, 9.685, 6.34], [-1.589, 4.512, 6.34], [-1.588, 5.181, 8.232], [-1.588, 10.354, 8.232], [-4.764, 10.354, 8.232], [1.588, 5.181, 8.232], [1.588, 10.354, 8.232], [4.764, 5.181, 8.232], [-1.588, 7.13, 8.232], [-1.588, 12.303, 8.232], [1.588, 1.957, 8.232], [1.588, 7.13, 8.232], [1.588, 12.303, 8.232], [4.764, 7.13, 8.232], [-3.173, 7.775, 9.112], [3.176, 2.565, 9.133], [0.001, 2.576, 9.097], [-0.001, 7.763, 9.101], [0.001, 12.923, 9.108], [3.172, 7.742, 9.106], [-3.169, 9.727, 9.175], [3.168, 4.523, 9.156], [-0.006, 4.521, 9.088], [0.008, 9.707, 9.12], [-0.0, 14.876, 9.118], [3.175, 9.693, 9.086], [3.146, 10.361, 10.922], [-3.138, 10.332, 11.107], [0.006, 15.531, 10.979], [-0.041, 5.179, 10.922], [0.05, 10.327, 10.998], [3.135, 5.161, 11.047], [-3.159, 7.118, 10.937], [-3.17, 12.281, 11.003], [-0.018, 1.944, 10.931], [-0.012, 7.092, 10.919], [-0.006, 12.263, 10.933], [3.181, 7.083, 10.936], [-1.568, 7.705, 11.917], [-1.57, 12.955, 11.87], [1.564, 2.558, 11.877], [1.579, 7.637, 11.862], [-4.762, 7.688, 11.842], [-1.604, 2.615, 11.816], [-1.482, 9.667, 11.913], [4.77, 4.564, 11.862], [1.471, 4.485, 11.85], [1.648, 9.567, 11.785], [-4.789, 9.618, 11.845], [-1.639, 4.576, 11.776], [-4.754, 22.166, 14.094], [-5.081, 24.963, 13.944], [-1.347, 15.523, 13.876], [-1.666, 18.274, 14.225], [-1.917, 20.907, 13.711], [-2.593, 23.691, 14.22], [-3.025, 26.612, 14.214], [0.845, 17.311, 14.12], [0.655, 20.122, 13.891], [0.01, 22.853, 14.064], [-6.98, 20.376, 13.914], [-7.243, 23.118, 14.2], [2.991, 18.97, 14.238], [-3.802, 16.768, 14.054], [-4.284, 19.594, 13.866], [-5.32, 20.537, 16.285], [-5.66, 23.33, 16.4], [-1.858, 14.023, 16.45], [-2.267, 16.75, 16.385], [-2.778, 19.531, 16.319], [-3.137, 22.19, 16.381], [-3.572, 25.014, 16.41], [0.238, 15.718, 16.31], [-0.16, 18.529, 16.422], [-0.61, 21.205, 16.247], [-1.028, 23.968, 16.426], [-7.79, 21.573, 16.443], [2.351, 17.457, 16.469], [1.938, 20.265, 16.408], [-4.84, 17.818, 16.38], [-5.808, 19.036, 18.674], [-6.232, 21.795, 18.674], [-2.42, 12.484, 18.674], [-2.844, 15.243, 18.674], [-3.267, 18.001, 18.674], [-3.691, 20.76, 18.674], [-4.114, 23.519, 18.674], [-0.303, 14.208, 18.674], [-0.726, 16.967, 18.674], [-1.15, 19.726, 18.674], [-1.573, 22.484, 18.674], [-1.997, 25.243, 18.674], [1.815, 15.932, 18.674], [1.391, 18.691, 18.674], [0.968, 21.45, 18.674], [-4.679, 22.025, 20.94], [-5.102, 24.783, 20.94], [-1.291, 15.472, 20.94], [-1.714, 18.231, 20.94], [-2.138, 20.99, 20.94], [-2.561, 23.749, 20.94], [-2.985, 26.508, 20.94], [0.827, 17.197, 20.94], [0.403, 19.956, 20.94], [-0.02, 22.714, 20.94], [-6.796, 20.3, 20.94], [-7.22, 23.059, 20.94], [2.944, 18.921, 20.94], [-3.832, 16.507, 20.94], [-4.255, 19.266, 20.94]]}, "notes_on_the_results": {"warnings": ["By PET-MAD's energies of known phases, these two would react, by 0.13 eV an atom. This is their contact before any new phase has grown."]}, "run_times": ["search of a film's placings with PET-MAD (132 atoms): 75 s on 16 vCPUs (AMD EPYC).", "r²SCAN+rVV10 relaxation of a slab, 5 runs (60 to 132 atoms): 64 to 457 s each on 16 vCPUs (AMD EPYC, Intel Xeon).", "r²SCAN+rVV10 levels of a slab (132 atoms): 144 s on 16 vCPUs (Intel Xeon)."]}